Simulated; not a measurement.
{"material": "amorphous Al₀.₇Ca₀.₃O₁.₃₅ on SiGe₃", "family": "amorphous insulators on silicon, germanium and other cubic channels", "design": {"channel": "SiGe3", "host": "Al", "guest": "Ca", "share": 0.3, "nitrogen": 0}, "what": "one cell of amorphous Al₀.₇Ca₀.₃O₁.₃₅", "formula": "Al36Ca15O69", "method": "Quenched from the melt with the learned potential PET-MAD, which also gave the vibrations, and relaxed with its cell in r²SCAN (our DFT code). The gap with vibrations is from one snapshot, so its difference from the gap at rest is noisy. A gap is at Γ. It passes over one filled level for every 20 anions, and up to as many empty ones that are spread over fewer than ten atoms. Our DFT code is version 0.2.0, and VASP is version 6.6.1, in our patched build r10. PET-MAD gives forces in two ways, as the gradient of its energy and by a quicker direct prediction, which needn't agree with it. This cell was quenched with the gradient, and the glasses in the method's own check against measurements with the direct forces. The optical permittivity is from r²SCAN in VASP.", "check_against_measurements": {"summary": "This method failed its check, against internal photoemission from one group on 12 channels and photoemission from seven groups on silicon. Between channels, a change in the insulator's conduction edge over the channel's valence edge was 0.68 eV off (root mean square), where 0.5 was allowed and predicting no change gives 0.70. A change of insulator was 0.69 eV off for electrons, against 0.64, and 0.87 for holes, against 0.92. Without silica, both were about twice as far off as predicting no change. Against internal photoemission, the conduction edges of insulators other than silica lay 0.5 eV too low on silicon, on average, and 0.5 eV too high on germanium. Barriers for holes were 0.7 eV too high on average, and Al₂O₃'s and HfO₂'s on silicon 0.9 to 2.3 eV too high. Nine of the alloy channels weren't compared, SiGe among them. The channel's gap, which the barrier for electrons subtracts, is unchecked, as are the density, the permittivity and the bonds.", "properties": {}}, "caveats": ["By our own rule, a cell is partly crystallised if its cations' strongest Bragg peak is over half a perfect crystal's. Glassy ones have 0.15 to 0.4 of it, and some lie between.", "The hybrid's gaps of these glasses can miss those of real films by about 2 eV either way. Silica's is 9.9 eV against a measured 8.9 (Afanas'ev and Stesmans, 2000)."], "quench_ps": 13.8, "partly_crystallised": false, "density_g_cm3": 2.724, "optical_permittivity_zz": 2.624, "gap_ev": {"r2scan": 4.186, "hse06": 5.214, "dielectric_dependent_pbe0": 7.2, "dielectric_dependent_pbe0_with_vibrations": 7.07}, "cations": {"Al": {"anions_around": 4.139, "median_bond_angstrom": 1.767}, "Ca": {"anions_around": 5.467, "median_bond_angstrom": 2.386}}, "largest_force_left_ev_angstrom": 0.03, "structure_from_learned_potential": {"lattice_angstrom": [[11.806, 0.0, 0.0], [0.0, 11.806, 0.0], [0.0, 0.0, 11.806]], "sites_fractional": [["Ca", 0.0896, 0.1314, 0.2706], ["Al", 0.9302, 0.1094, 0.8265], ["Ca", 0.9651, 0.8589, 0.72], ["Al", 0.3867, 0.9722, 0.3534], ["Ca", 0.2223, 0.7724, 0.1861], ["O", 0.4395, 0.0824, 0.2736], ["O", 0.0176, 0.0035, 0.887], ["O", 0.6733, 0.0065, 0.5351], ["O", 0.152, 0.5216, 0.5781], ["Al", 0.9876, 0.6487, 0.2946], ["O", 0.7714, 0.5887, 0.5061], ["Al", 0.4959, 0.1616, 0.7513], ["O", 0.2476, 0.3534, 0.4467], ["O", 0.9107, 0.5175, 0.2991], ["Al", 0.0708, 0.2366, 0.6247], ["Al", 0.6442, 0.8694, 0.4427], ["O", 0.031, 0.9468, 0.3902], ["Al", 0.8897, 0.2635, 0.4529], ["O", 0.6221, 0.1808, 0.4023], ["Al", 0.4767, 0.7809, 0.9948], ["O", 0.0887, 0.7378, 0.8999], ["O", 0.4244, 0.6382, 0.2029], ["O", 0.5971, 0.4079, 0.5691], ["O", 0.7767, 0.5703, 0.9094], ["O", 0.4962, 0.8534, 0.869], ["O", 0.2537, 0.5983, 0.7977], ["Al", 0.4259, 0.9543, 0.7905], ["O", 0.1449, 0.4592, 0.2659], ["Ca", 0.1829, 0.0701, 0.801], ["O", 0.9962, 0.0788, 0.1219], ["O", 0.6038, 0.4808, 0.2599], ["O", 0.6457, 0.7804, 0.5639], ["Al", 0.8505, 0.5656, 0.7826], ["O", 0.2677, 0.8844, 0.8135], ["O", 0.3826, 0.4115, 0.2492], ["O", 0.5013, 0.9395, 0.4514], ["O", 0.8658, 0.0333, 0.7146], ["O", 0.8495, 0.1985, 0.9119], ["Al", 0.5697, 0.1448, 0.2647], ["Al", 0.2416, 0.4088, 0.5857], ["O", 0.2626, 0.0133, 0.424], ["Ca", 0.7405, 0.8462, 0.1676], ["Ca", 0.0463, 0.4567, 0.433], ["Al", 0.4668, 0.5264, 0.2907], ["Al", 0.3801, 0.5453, 0.7497], ["Ca", 0.7338, 0.6101, 0.311], ["Al", 0.0117, 0.9583, 0.0339], ["Al", 0.2509, 0.3683, 0.3018], ["Ca", 0.3031, 0.1821, 0.5115], ["O", 0.1728, 0.4863, 0.0116], ["O", 0.5546, 0.6585, 0.9592], ["O", 0.4455, 0.481, 0.861], ["O", 0.9566, 0.2835, 0.3196], ["Al", 0.7462, 0.4556, 0.563], ["O", 0.6127, 0.4309, 0.0213], ["O", 0.3677, 0.8389, 0.2936], ["Al", 0.734, 0.0708, 0.3851], ["Al", 0.9083, 0.8634, 0.401], ["O", 0.845, 0.1222, 0.4737], ["O", 0.6011, 0.7689, 0.3337], ["O", 0.8105, 0.6996, 0.7243], ["O", 0.7689, 0.9234, 0.3677], ["Al", 0.3886, 0.284, 0.1605], ["Al", 0.2092, 0.8164, 0.9383], ["O", 0.5404, 0.8384, 0.1153], ["Al", 0.0959, 0.5003, 0.1333], ["Al", 0.6286, 0.2617, 0.5301], ["O", 0.0617, 0.6469, 0.1637], ["O", 0.5512, 0.2661, 0.8382], ["O", 0.7947, 0.4549, 0.7018], ["O", 0.3883, 0.3313, 0.0236], ["Ca", 0.8283, 0.1578, 0.0986], ["O", 0.0345, 0.1987, 0.7646], ["Ca", 0.4443, 0.7473, 0.5081], ["O", 0.8927, 0.8691, 0.0505], ["Al", 0.1272, 0.9974, 0.491], ["Al", 0.4882, 0.5064, 0.5645], ["O", 0.0736, 0.6591, 0.4142], ["Ca", 0.6107, 0.7232, 0.7787], ["Ca", 0.924, 0.6851, 0.0183], ["O", 0.3258, 0.7513, 0.0119], ["O", 0.3708, 0.0966, 0.8064], ["Al", 0.4877, 0.7707, 0.2346], ["O", 0.1508, 0.897, 0.052], ["Al", 0.1394, 0.6664, 0.5479], ["Al", 0.7779, 0.0838, 0.6115], ["O", 0.5404, 0.2597, 0.1764], ["Al", 0.1096, 0.6332, 0.7952], ["O", 0.743, 0.6505, 0.1201], ["Al", 0.9012, 0.3877, 0.2224], ["O", 0.8865, 0.7549, 0.3002], ["O", 0.3987, 0.9176, 0.6426], ["O", 0.4586, 0.5647, 0.434], ["O", 0.0759, 0.7136, 0.6733], ["Al", 0.6698, 0.5801, 0.0112], ["O", 0.1033, 0.1417, 0.5131], ["O", 0.3737, 0.4442, 0.6354], ["Al", 0.636, 0.3767, 0.1619], ["O", 0.2584, 0.2389, 0.2269], ["O", 0.4853, 0.6214, 0.666], ["O", 0.708, 0.2088, 0.6473], ["O", 0.7736, 0.3296, 0.1757], ["Ca", 0.7345, 0.3084, 0.8096], ["O", 0.8851, 0.8183, 0.5398], ["O", 0.9935, 0.5391, 0.8215], ["Al", 0.5248, 0.0125, 0.587], ["O", 0.4881, 0.1714, 0.5919], ["O", 0.2079, 0.2848, 0.6574], ["Al", 0.4975, 0.3664, 0.9329], ["O", 0.7648, 0.3421, 0.4687], ["Ca", 0.346, 0.5483, 0.0112], ["O", 0.263, 0.7498, 0.558], ["Al", 0.2568, 0.8572, 0.6604], ["O", 0.7007, 0.0783, 0.2336], ["Ca", 0.047, 0.3795, 0.9173], ["Al", 0.7829, 0.7185, 0.5785], ["O", 0.9793, 0.4121, 0.0984], ["O", 0.1426, 0.9493, 0.6324], ["O", 0.5589, 0.0246, 0.7351], ["O", 0.9762, 0.3248, 0.5556]]}, "structure_after_r2scan": {"lattice_angstrom": [[11.644, -0.203, -0.033], [-0.203, 12.059, -0.213], [-0.033, -0.213, 11.627]], "sites_fractional": [["Ca", 0.0826, 0.1309, 0.2757], ["Al", 0.9326, 0.1113, 0.8249], ["Ca", 0.9678, 0.8622, 0.7214], ["Al", 0.39, 0.9633, 0.3542], ["Ca", 0.2051, 0.7904, 0.1927], ["O", 0.4375, 0.0715, 0.2727], ["O", 0.0151, 0.0073, 0.8875], ["O", 0.6762, 0.0077, 0.5336], ["O", 0.1525, 0.521, 0.581], ["Al", 0.9857, 0.6447, 0.2976], ["O", 0.7614, 0.5905, 0.5061], ["Al", 0.4993, 0.1635, 0.7523], ["O", 0.2449, 0.3539, 0.4419], ["O", 0.9055, 0.5156, 0.2973], ["Al", 0.0757, 0.231, 0.622], ["Al", 0.6477, 0.8687, 0.4482], ["O", 0.036, 0.9399, 0.3858], ["Al", 0.889, 0.2651, 0.4487], ["O", 0.622, 0.1757, 0.4016], ["Al", 0.4784, 0.7894, 0.9976], ["O", 0.091, 0.7417, 0.9098], ["O", 0.4358, 0.6293, 0.1996], ["O", 0.5937, 0.4044, 0.5647], ["O", 0.7656, 0.5662, 0.9053], ["O", 0.5028, 0.8635, 0.8753], ["O", 0.2583, 0.6097, 0.8015], ["Al", 0.4328, 0.9597, 0.7964], ["O", 0.1436, 0.4577, 0.2628], ["Ca", 0.1882, 0.075, 0.809], ["O", 0.9834, 0.0743, 0.1268], ["O", 0.6057, 0.473, 0.2679], ["O", 0.6484, 0.7859, 0.5723], ["Al", 0.8485, 0.5688, 0.782], ["O", 0.2699, 0.8898, 0.8187], ["O", 0.38, 0.4086, 0.2383], ["O", 0.5037, 0.9333, 0.4521], ["O", 0.8702, 0.0344, 0.7077], ["O", 0.8505, 0.2003, 0.9082], ["Al", 0.5668, 0.1406, 0.2608], ["Al", 0.2391, 0.4089, 0.5839], ["O", 0.2696, 0.0073, 0.429], ["Ca", 0.7434, 0.8439, 0.1671], ["Ca", 0.0445, 0.4563, 0.4312], ["Al", 0.4681, 0.5212, 0.2892], ["Al", 0.3811, 0.5479, 0.7541], ["Ca", 0.7305, 0.6123, 0.3086], ["Al", 0.0071, 0.9591, 0.0334], ["Al", 0.2471, 0.3673, 0.2954], ["Ca", 0.3084, 0.1863, 0.499], ["O", 0.1775, 0.4889, 0.0094], ["O", 0.5465, 0.6646, 0.9556], ["O", 0.4329, 0.4769, 0.8662], ["O", 0.9536, 0.2872, 0.3129], ["Al", 0.7434, 0.4578, 0.5571], ["O", 0.5974, 0.436, 0.0267], ["O", 0.3663, 0.8294, 0.2943], ["Al", 0.732, 0.0667, 0.3812], ["Al", 0.9085, 0.8612, 0.3999], ["O", 0.8474, 0.1253, 0.4673], ["O", 0.6001, 0.7629, 0.342], ["O", 0.8126, 0.7005, 0.7277], ["O", 0.771, 0.922, 0.3651], ["Al", 0.3832, 0.2769, 0.1536], ["Al", 0.2118, 0.8263, 0.9445], ["O", 0.546, 0.8375, 0.1238], ["Al", 0.0972, 0.5024, 0.1307], ["Al", 0.6302, 0.2605, 0.5301], ["O", 0.0625, 0.6448, 0.1661], ["O", 0.5552, 0.275, 0.8338], ["O", 0.7991, 0.457, 0.6949], ["O", 0.3801, 0.3035, 0.0117], ["Ca", 0.8211, 0.1557, 0.0933], ["O", 0.0418, 0.1979, 0.7654], ["Ca", 0.4473, 0.742, 0.5107], ["O", 0.8922, 0.8618, 0.0446], ["Al", 0.1322, 0.9936, 0.4916], ["Al", 0.4901, 0.5057, 0.5652], ["O", 0.0718, 0.6538, 0.4194], ["Ca", 0.6143, 0.7344, 0.7797], ["Ca", 0.9224, 0.6816, 0.019], ["O", 0.326, 0.7646, 0.0211], ["O", 0.3766, 0.0969, 0.8121], ["Al", 0.4887, 0.7639, 0.2371], ["O", 0.1501, 0.9098, 0.0565], ["Al", 0.1406, 0.6628, 0.554], ["Al", 0.7826, 0.0897, 0.6089], ["O", 0.5356, 0.2544, 0.1773], ["Al", 0.1115, 0.6391, 0.8017], ["O", 0.7358, 0.6519, 0.119], ["Al", 0.8982, 0.3873, 0.2157], ["O", 0.8878, 0.7503, 0.2986], ["O", 0.4041, 0.9171, 0.6467], ["O", 0.4562, 0.561, 0.435], ["O", 0.0756, 0.7142, 0.6792], ["Al", 0.6576, 0.5815, 0.0083], ["O", 0.1079, 0.1354, 0.5086], ["O", 0.3724, 0.4484, 0.6361], ["Al", 0.6309, 0.3739, 0.1612], ["O", 0.2535, 0.2344, 0.2266], ["O", 0.4925, 0.6195, 0.6715], ["O", 0.7142, 0.2123, 0.6456], ["O", 0.7688, 0.3267, 0.1651], ["Ca", 0.7415, 0.3169, 0.8113], ["O", 0.8855, 0.8165, 0.5387], ["O", 0.9916, 0.5458, 0.8283], ["Al", 0.5262, 0.012, 0.5885], ["O", 0.4891, 0.1667, 0.5919], ["O", 0.2135, 0.2858, 0.6535], ["Al", 0.4863, 0.3643, 0.9306], ["O", 0.7668, 0.3426, 0.4663], ["Ca", 0.3484, 0.5672, 0.0142], ["O", 0.2651, 0.7492, 0.5618], ["Al", 0.2589, 0.8595, 0.6631], ["O", 0.6976, 0.0737, 0.2293], ["Ca", 0.0514, 0.3828, 0.9091], ["Al", 0.7822, 0.7186, 0.5808], ["O", 0.9772, 0.4145, 0.0912], ["O", 0.1448, 0.9482, 0.6343], ["O", 0.5659, 0.0322, 0.7384], ["O", 0.9849, 0.3187, 0.5531]]}, "run_times": ["r²SCAN and HSE06 on the channel's crystal in our DFT code (8 atoms): 227 s on 16 vCPUs (AMD EPYC).", "melt and quench of the insulator on the channel with PET-MAD, 10 runs (245 atoms): 531 to 1,505 s each on 16 vCPUs (AMD EPYC, Intel Xeon).", "r²SCAN relaxation of the stack in our DFT code, 10 runs (245 atoms): 160 to 1,078 s each on 16 vCPUs (AMD EPYC, Intel Xeon).", "melt, quench and vibrations of the glass with PET-MAD, on its energy's gradient, 6 runs (120 atoms): 6,533 to 6,883 s each on 4 vCPUs (AMD EPYC).", "r²SCAN relaxation of the glass in our DFT code, 6 runs (120 atoms): 130 to 275 s each on 16 vCPUs (AMD EPYC, Intel Xeon).", "levels of the glass in our DFT code, once with HSE06 and twice with dielectric-dependent PBE0, 6 runs (120 atoms): 269 to 427 s each on 16 vCPUs (AMD EPYC, Intel Xeon)."]}